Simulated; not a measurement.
{"formula": "SrV3O8", "space_group": "C2/m", "property": "magnetic ordering temperature, exchange couplings and magnons", "method": {"name": "r²SCAN+U (U = 1 eV on V) fit to collinear orders' energies, with a classical Monte Carlo", "program": "The DFT code and UppASD 6.0.2", "known_error": "On oxides and fluorides with a U it was mostly too low, and came within a quarter of the measured ordering temperature for 7 of 9 in our first test but only 1 of 11 in a second, where it gave 0.1 to 2 times the measured one, and it was far too high for a ferromagnetic iodide."}, "notes": ["These values belong to the calculated collinear order, which may well not be the real one, and another order would have others.", "The couplings are from the energies of collinear orders, with the relaxed crystal held. 10 runs were made, in cells of up to 24 atoms. The k-meshes have 60 to 72 points.", "The model leaves out anisotropy, which can hold a collinear order against a small gain.", "The Curie–Weiss temperature is much rougher than an ordering temperature, and can have the wrong sign where couplings compete.", "A coupling's neighbours are the number of such pairs that an atom of its first site has, on average.", "With the same couplings, quantum spins S would have mean-field and Curie–Weiss temperatures (S + 1)/S times as large as these classical ones.", "With a U the couplings and magnons may still be too strong. Classical spins order too low, which can hide that in the temperature.", "An element's sites are numbered as they come in the structure.", "The remaining notes are on the crystal's structure and ground state.", "r²SCAN+U can choose the wrong magnetic order, or give one to a crystal that really has none.", "A U can give moments to a compound with one d electron that really has none, as it does the metal SrVO₃, and VO₂, whose ions really pair."], "caution": "Some of these results are doubtful; see the notes after them.", "structure": {"cell": {"a": 8.429, "b": 5.587, "c": 7.197, "beta": 93.03}, "sites": [["Sr", "2a", 0, 0, 0], ["V", "2c", 0, 0, 0.5], ["V", "4i", 0.3689, 0, 0.7169], ["O", "4i", 0.2158, 0, 0.5473], ["O", "4i", 0.3, 0, 0.927], ["O", "8j", -0.0198, 0.2412, 0.697]], "relaxed_in": "r²SCAN+U (U = 1 eV on V)", "starting_structure": "a calculated one from the Open Quantum Materials Database"}, "values": {"curie_temperature_K": null, "mean_field_temperature_K": null, "curie_weiss_temperature_K": 2.2, "model_keeps_the_order": false, "magnon_bandwidth_meV": null, "mean_spins_with_what_they_induce_μB": {"V1": 1.0}, "chief_couplings": [{"pair": "V1–V1", "distance_Å": 5.06, "neighbours": 4, "J_meV": -0.03}, {"pair": "V1–V1", "distance_Å": 5.59, "neighbours": 2, "J_meV": 0.35}, {"pair": "V1–V1", "distance_Å": 7.2, "neighbours": 2, "J_meV": 0.01}, {"pair": "V1–V1", "distance_Å": 8.61, "neighbours": 4, "J_meV": 0.0}, {"pair": "V1–V1", "distance_Å": 9.11, "neighbours": 4, "J_meV": 0.0}]}, "ground_state": {"method": "r²SCAN+U", "program": "dft", "energy_above_hull_meV_per_atom": 10, "magnetic_order": "ferromagnetic", "kind_of_order_is_decided_in_this_method": false}, "notes_on_the_results": {"notes": ["They are fitted to E = −Σ J e·e over pairs of unit vectors, so a positive J favours parallel spins. There are 5 couplings, out to 9.1 Å, which take in those of longer bonds. The fit has no separate term for 2 bonds within that reach. They have as many terms as there are energies, so nothing tests the fit. One of the orders lies 0.15 meV per spin below the calculated order.", "All of one atom's couplings add up to: V1 +0.58 meV.", "Cooled in UppASD, the model ends in another collinear order, 0.15 meV per spin below this order. That gain is 33.8% of the cooled state's energy. In that state the V1–V1 pairs at 5.06 Å that are parallel in this order have a mean cosine of −1.00, and the V1–V1 pairs at 8.61 Å that are parallel in this order have a mean cosine of −1.00.", "In a classical Monte Carlo (UppASD) the cooled state orders at 1.7 K, against 3.4 K in mean field. Since that state isn't the collinear order that was calculated, neither of its temperatures is given as a value.", "The remaining notes are on the crystal's structure and ground state.", "The magnetic order is undecided, since the lowest states are too close to rank with confidence.", "The gap depends on the order: in r²SCAN+U and on the same k-points, another state, with opposed spins and no net moment, has a gap that is 0.17 eV wider."]}, "run_times": {"this_property": ["r²SCAN+U single point, 10 runs (24 atoms, spin-polarised): from 10 s (60 k-points) to 20 s (72 k-points) on 16 vCPUs (AMD EPYC), summing to 2.2 min.", "UppASD, classical Heisenberg Monte Carlo temperature scan with the model's ground state (1 spin and 8 couplings per cell, supercells of some thousands of spins): 21 s on 16 vCPUs (AMD EPYC).", "Together these used 41 vCPU-minutes."]}}